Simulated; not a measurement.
{"fragment": "Ru(cyclo[C(CH2CH2)CHCHCHCH])(EtCp)", "formula": "RuC14H17", "abbreviations": {"EtCp": "ethylcyclopentadienyl, C7H9"}, "face": "RuAl(110)", "about": "Part of a network of reactions for the thermal atomic layer deposition of RuAl on itself. The slab was cut from the crystal at rev-vdW-DF2's lattice (a = 2.993 Å), and is 6.3 Å thick, with its lowest 50% of atoms held and Al and Ru outermost. In rev-vdW-DF2 its surface energy is 42% above that of the lowest face that was tried, (100), at chemical potentials midway between those of the film's equilibria with its two neighbouring solids. In rev-vdW-DF2's tests of this slab with Cl, CO and an adatom, a finer k-mesh than the energies' moved an energy of adsorption by up to 0.007 eV (0.4%), a wider cell (where the site was the same) by 0.01 eV (0.6%), and more held layers by 0.05 eV (2.7%), where the percentages are of those energies' mean size. The clean slab has no moment in rev-vdW-DF2, but r²SCAN+rVV10 has a magnetic state that is 1 meV an atom lower, which isn't used.", "method": "Plane-wave PAW DFT. rev-vdW-DF2 made the structures and vibrations, from starts that learned potentials proposed, and r²SCAN+rVV10, optB88-vdW and RPBE are single points on those structures. optB88-vdW is close kin to rev-vdW-DF2, so their agreement shows little, and RPBE has no dispersion, so it binds large fragments too weakly. A star marks what is adsorbed. Each fragment is alone in its cell on a clean face, where a film that grows is crowded and rough. Energies are electronic, with no zero-point energy unless they say so. The slab is Al56Ru56, with its lowest 56 atoms held, in a cell of 1.77 nm² by 25 Å, with a dipole correction. Its k-mesh is 2×2 shifted for structures and 3×3 shifted for energies, which are extrapolated from a Gaussian smearing of 0.2 eV. Each energy had a search for lower electronic states. rev-vdW-DF2's also tested for a magnet, and the other methods have spin only where it found one. Free molecules and solids were relaxed in rev-vdW-DF2 too, in cells and meshes of their own, and each method has one cutoff for them and the slab. Atoms count as bonded within 1.22 times the sum of their covalent radii plus 0.1 Å, and hollows of different stacking aren't told apart. Wavenumbers are with the slab held still, so by the reduced mass the stretch of a bond to one of its atoms is too low, by up to about half where that atom is much the lighter.", "search": "The learned potential PET-MAD relaxed 112 starts, which were made by docking it at random sites. It then tried 96 changes to the lowest. Another learned potential relaxed 144 more starts. DFT relaxed 4 of the proposed structures.", "known_errors": ["Against 9 binding energies of H, O and small molecules on Ru, Rh and Ir, derived from measurements, the mean absolute error was 0.33 eV (29% of the mean size) in rev-vdW-DF2, 0.49 (43%) in r²SCAN+rVV10, 0.33 (29%) in optB88-vdW and 0.29 (25%) in RPBE. In rev-vdW-DF2, all of them were too strong. RPBE's error is mostly that of NH₃ and two alkanes, which it binds too weakly or not at all. In rev-vdW-DF2, 7 differences between them of over 0.2 eV (0.61 on average) were 25% off, and 100% had the right sign. So rev-vdW-DF2 missed our pass mark (0.2 eV and 25%, with differences under 50% off and 85% right in sign). Trends between faces are barely tested. No measured case had a halogen, a precursor or a large ligand, or was on Mo or a compound.", "In all 26 whole reactions that were checked against tabulated enthalpies (of metal halides, carbonyls and RuO₄), all four methods put the way from the gaseous precursor to the film too far uphill, by a mean 1.6 to 1.9 eV a molecule (47% to 57% of the mean size). Their spread doesn't show this error, and how it's shared among the steps is unknown.", "A random 75 early fragments were searched again, about three times as hard and from another seed. In rev-vdW-DF2 that found a state over 0.1 eV lower (3% of a mean formation energy) in 6 of them, by at most 0.8 eV. The larger ones among them had had about 50 to 65 starts on PET-MAD, where later ones have 112."], "first_starts_that_became_something_else_on_PET-MAD": {"Ru(cyclo[C(CH2CH2)CHCHCHCH])(cyclo[C(CH2CH3)CCHCHCH])* + H*": 8, "Ru(cyclo[C(CH2CH2)CCHCHCH])(EtCp)* + H*": 6, "Ru(cyclo[C(CH2CH2)CHCHCHCH])(cyclo[C(CH2CH3)CHCCHCH])* + H*": 5, "Ru(cyclo[C(CH2CH2)CHCCHCH])(EtCp)* + H*": 2, "others": 9}, "formation_energy_eV": {"reaction": "Ru(solid) + 14 CH4(g) → Ru(cyclo[C(CH2CH2)CHCHCHCH])(EtCp)* + 19.5 H2(g)", "rev-vdW-DF2": 12.03, "r²SCAN+rVV10": 13.43, "optB88-vdW": 12.18, "RPBE": 16.66, "range": "4.63 eV, 34% of their mean size (1.40 eV without RPBE)", "signs": "agree"}, "in_rev-vdW-DF2": {"bonded": "Ru to 1 Al and 2 Ru; C to 1 Ru (×3); H to 1 Ru; C to 1 Al and 1 Ru (×3)", "bonds_to_the_slab_Å": {"Ru1–Ru(s)": [2.45, 2.66], "Ru1–Al(s)": [2.61], "C2–Ru(s)": [2.28], "H4–Ru(s)": [1.77], "C8–Ru(s)": [2.33], "C8–Al(s)": [2.38], "C9–Ru(s)": [2.27], "C9–Al(s)": [2.43], "C11–Ru(s)": [2.13], "C13–Ru(s)": [2.39], "C13–Al(s)": [2.51], "C15–Ru(s)": [2.14]}, "own_bonds_Å": {"Ru1–C2": 2.13, "C2–H4": 1.24, "C2–C5": 1.54, "C5–C8": 1.52, "C8–C9": 1.52, "C9–C11": 1.44, "C11–C13": 1.44, "C8–C15": 1.46, "C13–C15": 1.49, "C17–C21": 1.52, "Ru1–C24": 2.32, "C21–C24": 1.5, "Ru1–C25": 2.26, "C24–C25": 1.44, "Ru1–C27": 2.28, "C25–C27": 1.43, "Ru1–C29": 2.26, "C27–C29": 1.42, "Ru1–C31": 2.28, "C24–C31": 1.43, "C29–C31": 1.44}, "bader_charge_e": -1.14, "bader_charges_e": {"Ru1": 0.11, "C2": -0.28, "C5": 0.06, "C8": -0.27, "C9": -0.28, "C11": -0.1, "C13": -0.23, "C15": -0.12, "C17": 0.03, "C21": 0.05, "C24": -0.07, "C25": -0.12, "C27": -0.08, "C29": -0.1, "C31": -0.12}, "work_function_eV": {"clean": 4.91, "with_it": 3.95}, "d_band_centre_of_the_bonded_atoms_when_clean_eV": -0.83, "largest_move_of_a_slab_atom_Å": 0.22, "wavenumbers_cm-1": "47 56 71 88 115 119 135 157 159 172 200 216 238 258 285 286 304 321 328 369 402 421 457 458 549 552 564 590 604 626 694 742 744 762 775 801 806 816 820 850 858 885 893 897 905 935 944 969 1006 1014 1022 1025 1033 1045 1047 1054 1081 1120 1180 1182 1203 1212 1220 1228 1280 1291 1293 1327 1334 1346 1352 1361 1376 1381 1392 1441 1445 1455 1575 1603 2637 2859 2899 2930 2940 2946 3004 3018 3032 3043 3047 3067 3092 3129 3135 3149", "poses_and_their_eV_above_it_on_the_structures_mesh": [["Ru to 1 Al and 2 Ru; C to 1 Ru (×3); H to 1 Ru; C to 1 Al and 1 Ru (×3)", 0.0], ["Ru to 2 Al and 2 Ru; C to 1 Ru (×5); H to 1 Ru; C to 1 Al and 1 Ru (×2)", 0.05], ["Ru to 2 Al and 2 Ru; C to 1 Ru (×4); H to 1 Ru; C to 1 Al and 1 Ru (×2)", 0.1], ["Ru to 2 Al and 2 Ru; C to 1 Ru (×4); H to 1 Ru; C to 1 Al and 1 Ru (×2)", 0.3]], "structure_Å": "Ru1 0.00 0.00 2.04; C2 -0.75 -1.98 2.33; H3 -1.54 -1.85 3.09; H4 -1.50 -2.53 1.53; C5 0.16 -3.12 2.82; H6 0.51 -2.86 3.84; H7 -0.46 -4.04 2.94; C8 1.38 -3.50 2.01; C9 2.55 -2.51 1.99; H10 2.37 -1.47 2.25; C11 3.78 -3.20 2.31; H12 4.66 -2.76 2.77; C13 3.49 -4.59 2.12; H14 4.19 -5.38 2.42; C15 2.01 -4.81 2.12; H16 1.58 -5.59 2.76; C17 3.84 0.72 3.83; H18 4.85 1.11 3.69; H19 3.80 -0.26 3.33; H20 3.68 0.55 4.91; C21 2.81 1.69 3.26; H22 3.03 1.86 2.18; H23 2.93 2.68 3.73; C24 1.37 1.27 3.41; C25 0.87 0.13 4.12; H26 1.47 -0.65 4.57; C27 -0.56 0.26 4.23; H28 -1.22 -0.45 4.73; C29 -0.96 1.42 3.52; H30 -1.97 1.78 3.40; C31 0.24 2.05 3.02; H32 0.26 3.01 2.51; Al(s) -1.23 1.14 0.04; Ru(s) 1.30 0.31 -0.01; Ru(s) -1.18 -1.46 0.16; Al(s) 1.25 -2.32 -0.06; Ru(s) 1.26 -4.86 0.12; Ru(s) 3.72 -3.22 0.18; Al(s) 3.72 -5.80 -0.06"}, "notes_on_the_results": {"doubts": ["It has a ring that lies on the slab, and holds its Ru by only one carbon, so it's well on the way to splitting."]}, "run_times": ["a search for a fragment's poses with the learned potential PET-MAD (144 atoms): 2,343 s on 16 vCPUs (Intel Xeon).", "relaxations with a learned potential, and not DFT (144 atoms): 35 s on one shared H100.", "rev-vdW-DF2 relaxation of a slab, 5 runs (112 to 144 atoms): 59 to 625 s each on 16 vCPUs (AMD EPYC, Intel Xeon).", "rev-vdW-DF2 single point on a slab, with a search for lower electronic states, 4 runs (112 to 144 atoms): 43 to 1,117 s each on 16 vCPUs (AMD EPYC, Intel Xeon).", "r²SCAN+rVV10 single point on a slab, with a search for lower electronic states, 2 runs (112 to 144 atoms): 177 to 458 s each on 16 vCPUs (AMD EPYC).", "optB88-vdW single point on a slab, with a search for lower electronic states, 2 runs (112 to 144 atoms): 84 to 302 s each on 16 vCPUs (AMD EPYC, Intel Xeon).", "RPBE single point on a slab, with a search for lower electronic states, 2 runs (112 to 144 atoms): 69 to 85 s each on 16 vCPUs (AMD EPYC).", "rev-vdW-DF2 force constants of an adsorbate by finite differences in the DFT code, 6 runs (144 atoms): 939 to 1,732 s each on 16 vCPUs (AMD EPYC, Intel Xeon)."]}